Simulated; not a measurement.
{"formula": "YPtAl4", "space_group": "Cmcm", "property": "plasma frequency and Fermi velocity", "method": {"name": "r²SCAN", "program": "The DFT code and BoltzTraP2 26.3.1", "known_error": "In our tests on 28 metals, its plasma frequencies missed the measured ones by 13% in the median and were mostly too high, most of all in the magnets Fe and FeSn, at 1.7 and 2.6 times the measured."}, "notes": ["BoltzTraP2 interpolated the bands from 2944 irreducible k-points. The sums over the Fermi surface are at 300 K, without spin–orbit coupling. The plasma frequency is Drude's, unscreened. All electrons are taken to have one mean free path λ, which isn't calculated. Correlations that make electrons heavier are left out."], "values": {"plasma_frequency_eV": 4.49, "rms_fermi_velocity_1e5_m_per_s": 6.62, "resistivity_times_mean_free_path_1e-16_ohm_m2": 17.3, "lowest_plasma_frequency_eV": 2.81, "highest_plasma_frequency_eV": 5.14, "resistivity_times_mean_free_path_along_best_axis_1e-16_ohm_m2": 13.5, "resistivity_times_mean_free_path_along_worst_axis_1e-16_ohm_m2": 37.5}, "structure": {"cell": {"a": 4.174, "b": 15.565, "c": 6.773}, "sites": [["Y", "4c", 0, 0.3807, 0.25], ["Pt", "4c", 0, 0.7249, 0.25], ["Al", "4a", 0, 0, 0], ["Al", "4c", 0, 0.569, 0.25], ["Al", "8f", 0, 0.1836, 0.0525]], "relaxed_in": "r²SCAN", "starting_structure": "a calculated one from the Alexandria database"}, "ground_state": {"method": "r²SCAN", "program": "dft", "energy_above_hull_meV_per_atom": 60, "magnetic_order": "none"}, "notes_on_the_results": {"notes": ["The plasma frequency is 5.14 eV along a, 5.11 along c and 2.81 along b, with a root mean square of 4.49. On their own k-mesh, these sums have 0.32 states per eV and atom at the Fermi level.", "The resistivity times λ is 13.5 × 10⁻¹⁶ Ω m² along a, 13.7 along c and 37.5 along b, with a harmonic mean of 17.3."]}, "run_times": {"this_property": ["r²SCAN single point with band energies, 10 runs (12 atoms, 240 k-points): from 8 s (bands at 80 k-points) to 31 s (bands at 1,472 k-points) on 16 vCPUs (AMD EPYC), summing to 2.7 min.", "BoltzTraP2, band interpolation and Boltzmann transport, 5 runs (12 atoms): from 4 s (6 bands, 80 irreducible k-points) to 70 s (7 bands, 2,944 irreducible k-points) on 4 vCPUs (AMD EPYC), summing to 95 s.", "Together these used 50 vCPU-minutes."]}}